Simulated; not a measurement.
{"formula": "CaGe2O5", "space_group": "C2/c", "property": "shifts of the vibrations at Γ with pressure", "method": {"name": "harmonic modes at Γ, from force constants by perturbation theory in r²SCAN, in cells with 2% less and more volume, with the shape and atoms relaxed", "program": "The DFT code, with our own scripts for the modes and their slopes", "known_error": "In our tests on 14 insulators without moments, half of 62 measured slopes, all under 10 cm⁻¹ per GPa, were met within 0.4, and nine in ten within 1.1."}, "notes": ["A Grüneisen parameter is −d ln ν/d ln V, and a slope is that times the frequency over the bulk modulus, both at zero pressure and 0 K.", "In our tests, two codes' Grüneisen parameters differed by up to 0.15 for lines above 170 cm⁻¹, and mostly by up to 0.4 for those from 90 to 150, and none under 90 was compared. For a line near 90 cm⁻¹ that pressure softens fast, they were −5.9 and −4.4.", "Polar modes are taken at their transverse frequencies.", "The cell's angles change too, so the axes' changes needn't add up to the volume's.", "The remaining notes are on the crystal's structure and ground state.", "A measured crystal that otherwise matches it is reported with a distortion to a lower symmetry, which the calculated one lacks.", "The gap in r²SCAN is typically 20 to 30% too narrow, by our tests."], "structure": {"cell": {"a": 6.558, "b": 8.786, "c": 6.887, "beta": 113.21}, "sites": [["Ca", "4e", 0, 0.3291, 0.25], ["Ge", "4a", 0, 0, 0], ["Ge", "4e", 0, 0.685, 0.25], ["O", "4e", 0, 0.0689, 0.25], ["O", "8f", 0.1055, 0.202, 0.6017], ["O", "8f", 0.1934, 0.44, 0.9267]], "relaxed_in": "r²SCAN", "starting_structure": "a calculated one from the Materials Project"}, "values": {"highest_mode_slope_cm-1_per_GPa": 6.6, "highest_mode_gruneisen_parameter": 1.01, "least_gruneisen_parameter_of_modes_from_50_cm-1": -1.9, "modes": [{"frequency_cm-1": 82, "symmetry": "Bg", "allowed_in": "Raman", "gruneisen_parameter": -1.9, "slope_cm-1_per_GPa": -1.2, "kinetic_energy_and_motion": "Ca 56%, O 37%"}, {"frequency_cm-1": 121, "symmetry": "Bg", "allowed_in": "Raman", "gruneisen_parameter": -0.6, "slope_cm-1_per_GPa": -0.6, "kinetic_energy_and_motion": "O 51%, Ge 39%"}, {"frequency_cm-1": 130, "symmetry": "Bu", "allowed_in": "infrared", "gruneisen_parameter": 0.0, "slope_cm-1_per_GPa": 0.0, "kinetic_energy_and_motion": "Ca 66%, Ge 21%"}, {"frequency_cm-1": 148, "symmetry": "Ag", "allowed_in": "Raman", "gruneisen_parameter": 1.6, "slope_cm-1_per_GPa": 1.8, "kinetic_energy_and_motion": "Ge 42%, O 41%, Ca 17%"}, {"frequency_cm-1": 180, "symmetry": "Bu", "allowed_in": "infrared", "gruneisen_parameter": 0.47, "slope_cm-1_per_GPa": 0.6, "kinetic_energy_and_motion": "Ge 61%, O 26%"}, {"frequency_cm-1": 183, "symmetry": "Au", "allowed_in": "infrared", "gruneisen_parameter": 0.98, "slope_cm-1_per_GPa": 1.3, "kinetic_energy_and_motion": "Ge 62%, O 26%"}, {"frequency_cm-1": 188, "symmetry": "Bg", "allowed_in": "Raman", "gruneisen_parameter": 0.06, "slope_cm-1_per_GPa": 0.1, "kinetic_energy_and_motion": "Ge 48%, Ca 32%, O 21%"}, {"frequency_cm-1": 215, "symmetry": "Bu", "allowed_in": "infrared", "gruneisen_parameter": 1.19, "slope_cm-1_per_GPa": 1.9, "kinetic_energy_and_motion": "Ca 49%, Ge 35%, O 16%"}, {"frequency_cm-1": 230, "symmetry": "Bg", "allowed_in": "Raman", "gruneisen_parameter": 2.49, "slope_cm-1_per_GPa": 4.3, "kinetic_energy_and_motion": "O 63%, Ca 32%"}, {"frequency_cm-1": 249, "symmetry": "Bu", "allowed_in": "infrared", "gruneisen_parameter": 0.83, "slope_cm-1_per_GPa": 1.5, "kinetic_energy_and_motion": "O 52%, Ge 44%"}, {"frequency_cm-1": 254, "symmetry": "Au", "allowed_in": "infrared", "gruneisen_parameter": 0.87, "slope_cm-1_per_GPa": 1.6, "kinetic_energy_and_motion": "O 77%, Ge 16%"}, {"frequency_cm-1": 264, "symmetry": "Ag", "allowed_in": "Raman", "gruneisen_parameter": 0.93, "slope_cm-1_per_GPa": 1.8, "kinetic_energy_and_motion": "Ca 50%, O 29%, Ge 21%"}, {"frequency_cm-1": 266, "symmetry": "Bu", "allowed_in": "infrared", "gruneisen_parameter": 0.91, "slope_cm-1_per_GPa": 1.8, "kinetic_energy_and_motion": "Ge 52%, O 31%, Ca 17%"}, {"frequency_cm-1": 270, "symmetry": "Au", "allowed_in": "infrared", "gruneisen_parameter": 1.11, "slope_cm-1_per_GPa": 2.2, "kinetic_energy_and_motion": "Ca 40%, Ge 38%, O 22%"}, {"frequency_cm-1": 272, "symmetry": "Bg", "allowed_in": "Raman", "gruneisen_parameter": 1.78, "slope_cm-1_per_GPa": 3.6, "kinetic_energy_and_motion": "Ca 61%, Ge 25%"}, {"frequency_cm-1": 283, "symmetry": "Ag", "allowed_in": "Raman", "gruneisen_parameter": 1.56, "slope_cm-1_per_GPa": 3.3, "kinetic_energy_and_motion": "O 66%, Ca 28%"}, {"frequency_cm-1": 293, "symmetry": "Bu", "allowed_in": "infrared", "gruneisen_parameter": 1.13, "slope_cm-1_per_GPa": 2.5, "kinetic_energy_and_motion": "Ge 66%, O 33%"}, {"frequency_cm-1": 312, "symmetry": "Au", "allowed_in": "infrared", "gruneisen_parameter": 0.89, "slope_cm-1_per_GPa": 2.1, "kinetic_energy_and_motion": "Ge 80%, O 20%"}, {"frequency_cm-1": 313, "symmetry": "Bu", "allowed_in": "infrared", "gruneisen_parameter": 0.2, "slope_cm-1_per_GPa": 0.5, "kinetic_energy_and_motion": "O 72%, Ge 24%"}, {"frequency_cm-1": 315, "symmetry": "Bg", "allowed_in": "Raman", "gruneisen_parameter": 0.84, "slope_cm-1_per_GPa": 2.0, "kinetic_energy_and_motion": "O 71%, Ge 25%"}, {"frequency_cm-1": 331, "symmetry": "Bu", "allowed_in": "infrared", "gruneisen_parameter": 0.77, "slope_cm-1_per_GPa": 1.9, "kinetic_energy_and_motion": "O 81%"}, {"frequency_cm-1": 336, "symmetry": "Au", "allowed_in": "infrared", "gruneisen_parameter": 0.81, "slope_cm-1_per_GPa": 2.0, "kinetic_energy_and_motion": "Ge 41%, O 39%, Ca 21%"}, {"frequency_cm-1": 345, "symmetry": "Ag", "allowed_in": "Raman", "gruneisen_parameter": 1.01, "slope_cm-1_per_GPa": 2.6, "kinetic_energy_and_motion": "O 100%"}, {"frequency_cm-1": 349, "symmetry": "Bg", "allowed_in": "Raman", "gruneisen_parameter": 0.76, "slope_cm-1_per_GPa": 2.0, "kinetic_energy_and_motion": "O 94%"}, {"frequency_cm-1": 400, "symmetry": "Au", "allowed_in": "infrared", "gruneisen_parameter": 0.45, "slope_cm-1_per_GPa": 1.4, "kinetic_energy_and_motion": "O 71%, Ge 28%"}, {"frequency_cm-1": 407, "symmetry": "Bu", "allowed_in": "infrared", "gruneisen_parameter": 1.36, "slope_cm-1_per_GPa": 4.1, "kinetic_energy_and_motion": "O 78%, Ge 17%"}, {"frequency_cm-1": 416, "symmetry": "Ag", "allowed_in": "Raman", "gruneisen_parameter": 0.86, "slope_cm-1_per_GPa": 2.7, "kinetic_energy_and_motion": "O 89%"}, {"frequency_cm-1": 440, "symmetry": "Au", "allowed_in": "infrared", "gruneisen_parameter": 0.87, "slope_cm-1_per_GPa": 2.8, "kinetic_energy_and_motion": "O 87%"}, {"frequency_cm-1": 449, "symmetry": "Bg", "allowed_in": "Raman", "gruneisen_parameter": 1.04, "slope_cm-1_per_GPa": 3.5, "kinetic_energy_and_motion": "O 84%"}, {"frequency_cm-1": 462, "symmetry": "Ag", "allowed_in": "Raman", "gruneisen_parameter": 1.04, "slope_cm-1_per_GPa": 3.6, "kinetic_energy_and_motion": "O 97%"}, {"frequency_cm-1": 473, "symmetry": "Au", "allowed_in": "infrared", "gruneisen_parameter": 0.72, "slope_cm-1_per_GPa": 2.5, "kinetic_energy_and_motion": "O 53%, Ge 46%"}, {"frequency_cm-1": 476, "symmetry": "Bu", "allowed_in": "infrared", "gruneisen_parameter": 0.95, "slope_cm-1_per_GPa": 3.4, "kinetic_energy_and_motion": "O 73%, Ge 27%; stretches Ge–O"}, {"frequency_cm-1": 491, "symmetry": "Bg", "allowed_in": "Raman", "gruneisen_parameter": 0.95, "slope_cm-1_per_GPa": 3.5, "kinetic_energy_and_motion": "O 95%"}, {"frequency_cm-1": 531, "symmetry": "Ag", "allowed_in": "Raman", "gruneisen_parameter": 0.83, "slope_cm-1_per_GPa": 3.3, "kinetic_energy_and_motion": "O 92%"}, {"frequency_cm-1": 546, "symmetry": "Au", "allowed_in": "infrared", "gruneisen_parameter": 1.17, "slope_cm-1_per_GPa": 4.7, "kinetic_energy_and_motion": "O 91%"}, {"frequency_cm-1": 659, "symmetry": "Bg", "allowed_in": "Raman", "gruneisen_parameter": 1.66, "slope_cm-1_per_GPa": 8.1, "kinetic_energy_and_motion": "O 92%; stretches Ge–O"}, {"frequency_cm-1": 713, "symmetry": "Bg", "allowed_in": "Raman", "gruneisen_parameter": 0.92, "slope_cm-1_per_GPa": 4.9, "kinetic_energy_and_motion": "O 86%; stretches Ge–O"}, {"frequency_cm-1": 713, "symmetry": "Bu", "allowed_in": "infrared", "gruneisen_parameter": 1.13, "slope_cm-1_per_GPa": 6.0, "kinetic_energy_and_motion": "O 86%; stretches Ge–O"}, {"frequency_cm-1": 741, "symmetry": "Bu", "allowed_in": "infrared", "gruneisen_parameter": 1.16, "slope_cm-1_per_GPa": 6.4, "kinetic_energy_and_motion": "O 88%; stretches Ge–O"}, {"frequency_cm-1": 742, "symmetry": "Ag", "allowed_in": "Raman", "gruneisen_parameter": 0.96, "slope_cm-1_per_GPa": 5.3, "kinetic_energy_and_motion": "O 86%; stretches Ge–O"}, {"frequency_cm-1": 749, "symmetry": "Au", "allowed_in": "infrared", "gruneisen_parameter": 0.92, "slope_cm-1_per_GPa": 5.1, "kinetic_energy_and_motion": "O 85%, Ge 15%; stretches Ge–O"}, {"frequency_cm-1": 816, "symmetry": "Bu", "allowed_in": "infrared", "gruneisen_parameter": 1.31, "slope_cm-1_per_GPa": 7.9, "kinetic_energy_and_motion": "O 91%; stretches Ge–O"}, {"frequency_cm-1": 821, "symmetry": "Au", "allowed_in": "infrared", "gruneisen_parameter": 0.65, "slope_cm-1_per_GPa": 4.0, "kinetic_energy_and_motion": "O 99%; stretches Ge–O"}, {"frequency_cm-1": 828, "symmetry": "Ag", "allowed_in": "Raman", "gruneisen_parameter": 0.64, "slope_cm-1_per_GPa": 4.0, "kinetic_energy_and_motion": "O 100%; stretches Ge–O"}, {"frequency_cm-1": 876, "symmetry": "Bg", "allowed_in": "Raman", "gruneisen_parameter": 1.01, "slope_cm-1_per_GPa": 6.6, "kinetic_energy_and_motion": "O 92%; stretches Ge–O"}], "bulk_modulus_GPa": 135, "percent_change_of_axes_for_1_percent_of_volume": {"a": 0.54, "b": 0.22, "c": 0.39}}, "ground_state": {"method": "r²SCAN", "program": "dft", "energy_above_hull_meV_per_atom": 0, "magnetic_order": "none"}, "notes_on_the_results": {"notes": ["A separate calculation of its harmonic spectrum, by frozen waves, found no imaginary mode at its own wavevectors."]}, "run_times": {"this_property": ["r²SCAN relaxation in a fixed cell, 7 runs (16 atoms, 245 k-points): from 9 s (2 steps) to 19 s (5 steps) on 16 vCPUs (AMD EPYC), summing to 98 s.", "r²SCAN DFPT Γ-point phonons with their ground state, 3 runs (16 atoms, 48 k-points): 20 to 26 s each on 16 vCPUs (AMD EPYC), summing to 67 s.", "Together these used 44 vCPU-minutes."]}}